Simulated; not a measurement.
{"title": "A matched pair for the selective deposition of In₂O₃: InCp, with aniline as the inhibitor, on Mo(110) and on SiO₂", "precursor": "InCp [(cyclopentadienyl)indium]", "inhibitor": "aniline", "co-reactant": "H₂O [water]", "series": ["Selective deposition: each precursor, after aniline, on two surfaces. The first is bare Mo(110), and the second is amorphous SiO₂ with 4.1 OH per nm²"], "method": "Plane-wave PAW DFT, on periodic slabs. Learned potentials quenched any glass and proposed the poses and paths, and r²SCAN+rVV10 refined the lowest, so it gives the structures, bond lengths and charges. The other functionals' energies are single points on those structures, with hybrids only where the slab has a gap. A lower pose or path may exist, and only a few sorts of first reaction were searched. On a layer those were up to three sorts at what is left of the surface, and one attack on the inhibitor.", "known_errors": "Such calculations failed our test of whether they predict a measured selectivity. A kinetic rule, which we fixed beforehand, turned their energies into a call of growth on one surface, on the other, or with no selectivity. It was right for 22 of 50 published cases (44%), where always saying “no selectivity” is right for 25. Of the 25 selective cases it got 6 and had 3 backwards, and it called 9 of the other 25 selective. Where all the functionals agreed it was right for 19 of 38. On 24 further cases it got 11, as does that same guess. This tests the slabs, the energies and that rule together, and says nothing of any one energy's accuracy. The simpler comparisons of rates that are given here weren't tested themselves, and neither they nor the methods' agreement should be read as a forecast of whether or where a film grows. Each surface is one small, ideal patch, which is taken to stay as it is. A rate is that of the most reactive site that was found, however scarce, so a face with few such sites can seem as reactive as one with many. Steps, grain boundaries, dirt, later reactions, the precursor's decomposition in the gas and the growth of nuclei are left out, so a ratio of first steps' rates isn't a film's selectivity. This method's transition states missed our check against measurements: r²SCAN+rVV10 put 18 of 19, mostly of small molecules on silicon and metals, lower against the gas than experiments do, and was off by 0.38 eV on average (76% of their mean size, or 3.7 decades in a rate at 250 °C), and rev-vdW-DF2 by 0.30 eV (59%). A second check judged r²SCAN+rVV10's mean errors by pass marks that we fixed beforehand. Its measurements are mostly of small molecules, and its desorptions mostly of weakly bound ones, near 200 K. The 55 free-energy barriers to desorption from metals were 22% off, mostly too high, which passes, but is no better than guessing one value for all (rev-vdW-DF2 was 30% off, mostly too low, and misses). Without Au and Ag r²SCAN+rVV10's error is 32%, which would miss. The 31 on bare oxides and graphite were 18% off, which passes (rev-vdW-DF2 was 29% off, and misses). The 20 prefactors of desorption were 1.5 decades off, mostly too high, which only just passes, but is no better than guessing one value for all. The 16 free-energy barriers to a first reaction on metals were 26% off, mostly too low, which misses (rev-vdW-DF2 was 26% off, mostly too low, and misses). The 14 free-energy barriers to a layer's decomposition on metals were 51% off, mostly too high, which misses, and is no better than guessing one value for all (rev-vdW-DF2 was 50% off, and misses). The worst was four times too high, in a perfect layer that left its fragments no free site, and 3 more layers gave no value. The 10 chances that a precursor reacts at a collision were 4.2 decades off, too high in 8, which misses, and is no better than guessing one value for all (rev-vdW-DF2 was 4.0 decades off, too high in 8, and misses). About half of those references are our estimates from the dose that saturates a face, whereas the calculation is for its best site. The 12 chances that H₂ or CH₄ reacts at a collision with a metal were 1.6 decades off, too high in 12, which passes (rev-vdW-DF2 was 1.0 decades off, too high in 10, and passes). The 43 full layers' densities were 27% off, which misses. On metals the outcome was right for 42 of 43 molecules that react on heating, and 18 of 27 that leave whole, which misses. Another 5 of its slowest cases hadn't ended. No rate was checked for a precursor of Mo, Ru or Hf, on a native oxide, or for any precursor on a layer. The SiO₂ slab isn't in its lowest form. The values here count from the slab as it was prepared, unless they say otherwise.", "definitions": "Energies are electronic ones, in eV, with no zero-point term. A binding energy, a top and a reaction energy count from the surface and the molecule apart, and are negative where they lie lower. A reaction's top is its highest saddle, or what stands in for one, and its products may lie higher still. Its barrier is that top above the whole molecule's bound state, as it's given. No barrier was searched between that state and the gas or a path's start, so the desorption barrier is taken as the binding's size. A reaction's values are those of the site where its path was followed, and its product may lie lower at another. A table of the fastest reaction's rates takes each method's own fastest at each temperature. But on a layer each reaction's way in from the gas was followed too, and gives the top where it's the harder step. A layer's loss counts from the intact layer, with any co-reactant apart. It's that of one of the better-held molecules, so a weaker one may go sooner, and the last ones later. A method that has no value for it is given r²SCAN+rVV10's in the fates. Those and the uptakes are a freshly dosed layer's, before any co-reactant. A star marks what is bound to the surface, and ·H a molecule or ligand that has taken up a hydrogen.", "rates": {"about": "Rates are by transition-state theory, from each named method's energies on r²SCAN+rVV10's structures, with a value for each temperature. The spread is the range of the methods' logarithms. rev-vdW-DF2 and optB88-vdW are close kin, so their agreement shows little. Gases are ideal, with their translation, rigid rotation, symmetry number and spin. Calculated vibrations are r²SCAN+rVV10's harmonic ones, of the whole molecule and of the surface's light atoms that it engages. A small imaginary one counts as real, and any under 50 cm⁻¹ is raised to that. Estimated vibrations come from a rule of ours, which turns a gas's rigid motions into soft vibrations and is fitted to calculated ones, so their prefactors are only typical ones. On 919 calculated states, most of them outside that fit, it misses the free energy's thermal part by 12% on average (about 13-fold in a rate at 280 °C), and by far more with bulky ligands, so it's shifted to match a like calculated state where there is one. For a bulky precursor that is bonded or reacting on an insulator's layer, that shift instead comes from fits of ours to how tightly its structure is held, made on about 4,000 calculated states. With each face left out in turn, they miss those states' thermal part by 5% on average (about threefold in a rate at 250 °C). They're less sure in the most crowded states, and at a top that is no saddle. On a conductor's layer the same fits are used, and are less sure, since they were made on insulators. They're corrected there by half of their mean miss on the clean face, for that precursor or else for others. Every site is taken to cover 0.2 nm², to match the calculated one, to ignore its neighbours and to trap each molecule that strikes it while it's empty. Desorption follows from that by detailed balance. “At once” marks a constant over kT/h, about 10¹³ s⁻¹, where this theory fails and no spread is given. A reaction's rate is how fast an unreacted site is converted for good, if that were its only reaction. A product can fall back until its by-product leaves, or until a further step uses it up, which is assumed to take a second. Only the time that a site spends unreacted is counted, so a rate can exceed that step's. A layer's group that leaves as a molecule counts as lost only once it's in the gas. An H atom that splits off an arriving molecule on a metal is assumed not to return. The rate includes the wait for a molecule, so it can't exceed the collisions, and methods that all reach that limit may still differ on the barrier. Tunnelling, other conformers and a weakly bound molecule's free gliding are left out, so the spread isn't the whole error. These are single steps on an ideal face, and not rates of growth.", "celsius": [150, 250, 350], "pressures_Pa": {"precursor": 10, "inhibitor": 100, "co-reactant": 100}}, "surfaces": {"Mo(110)": {"is": "bare Mo(110)", "work_function_eV": {"r²SCAN+rVV10": 4.74}}, "SiO₂": {"is": "amorphous SiO₂ with 4.1 OH per nm²", "note": "This is one patch of 1.5 nm² of one glass, whose sites differ from each other and from other patches'. It has strained small rings, and hollows about 5 Å deep.", "its_form_here": "These are the values of another form of the surface, 0.02 eV below the prepared one in r²SCAN+rVV10, to which it relaxed once a molecule was taken off.", "slab's_band_edges_from_the_vacuum_eV": {"r²SCAN+rVV10": {"highest_filled": -7.92, "lowest_empty": -1.73}, "HSE06-D3(BJ)": {"highest_filled": -8.86, "lowest_empty": -1.55}}}}, "precursor_on_the_clean_surfaces": {"Mo(110)": {"cell": "1.12 nm², 64 atoms before the gas, 3×3 k-points and 510 eV", "doubts": ["Some of these results are doubtful; see the notes after them."], "whole_molecule": {"shortest_distances_Å": {"its In to the face's Mo": 2.8, "its C to the face's Mo": 2.32, "its H to the face's Mo": 2.01}, "its_most_stretched_bond": "In–C, by 48%", "bader_charge_of_the_bound_molecule_e": -0.6, "binding_energy_eV": {"r²SCAN+rVV10": -2.71, "rev-vdW-DF2": -2.35, "optB88-vdW": -2.24, "spread": "0.47 eV (17%)"}, "vibrations": "calculated", "desorption": {"log10_prefactor_per_second_at_250_C": 17.1, "log10_rate_constant_per_second": {"r²SCAN+rVV10": [-15.2, -9.0, -4.8], "rev-vdW-DF2": [-10.8, -5.5, -1.8], "optB88-vdW": [-9.6, -4.4, -1.0], "spread": [5.6, 4.6, 3.8]}}}, "fastest_reaction_by_r²SCAN+rVV10_at_250_C": {"equation": "InCp → In* + C₅H₅*", "doubts": ["Some of these results are doubtful; see the notes after them."], "sort": "scission of its In–C₅H₅ bond", "lengths_at_its_top_Å": {"In–C, parting": 2.79}, "bader_charge_of_the_gas's_atoms_at_its_end_e": -1.04, "barrier_eV": {"r²SCAN+rVV10": 0.13, "rev-vdW-DF2": 0.05, "optB88-vdW": 0.02, "spread": "0.11 eV (85%)"}, "top_eV": {"r²SCAN+rVV10": -2.59, "rev-vdW-DF2": -2.3, "optB88-vdW": -2.23, "spread": "0.36 eV (14%)"}, "reaction_energy_eV": {"r²SCAN+rVV10": -3.97, "rev-vdW-DF2": -3.58, "optB88-vdW": -3.4, "spread": "0.57 eV (14%)"}, "vibrations": "calculated", "log10_prefactor_per_second_at_250_C": 12.8, "notes_on_the_results": {"doubts": ["One of its bonds parts where no saddle was located, so its saddle is that of another stage."]}}, "log10_rate_of_the_fastest_reaction_per_site_per_second": {"r²SCAN+rVV10": [4.3, 4.2, 4.2], "rev-vdW-DF2": [4.3, 4.2, 4.2], "optB88-vdW": [4.3, 4.2, 4.2], "spread": [0.0, 0.0, 0.0]}, "other_reactions": [{"equation": "InCp → C₅H₄In* + H*, by C–H scission", "r²SCAN+rVV10": {"top_eV": -2.38, "reaction_energy_eV": -3.44}}], "notes_on_the_results": {"doubts": ["The bound molecule has a bond far longer than in the gas (In–C, by 48%), so it's only loosely called whole. Its binding, and the barriers that count from it, are those of a molecule that has already opened or partly come apart."]}}}, "inhibitor_on_the_clean_surfaces": {"Mo(110)": {"cell": "1.12 nm², 64 atoms before the gas, 3×3 k-points and 510 eV", "whole_molecule": {"shortest_distances_Å": {"its C to the face's Mo": 2.2, "its N to the face's Mo": 2.3}, "its_most_stretched_bond": "C–C, by 5%", "bader_charge_of_the_bound_molecule_e": -0.97, "binding_energy_eV": {"r²SCAN+rVV10": -3.47, "rev-vdW-DF2": -3.16, "optB88-vdW": -2.94, "spread": "0.53 eV (15%)"}, "vibrations": "calculated", "desorption": {"log10_prefactor_per_second_at_250_C": 19.2, "log10_rate_constant_per_second": {"r²SCAN+rVV10": [-22.3, -14.3, -9.0], "rev-vdW-DF2": [-18.6, -11.3, -6.4], "optB88-vdW": [-16.0, -9.2, -4.7], "spread": [6.3, 5.1, 4.3]}}}, "fastest_reaction_by_r²SCAN+rVV10_at_250_C": {"equation": "aniline → NHPh* + H*, by N–H scission", "doubts": ["Some of these results are doubtful; see the notes after them."], "sort": "scission of its N–H bond", "lengths_at_its_top_Å": {"N–H, parting": 1.4}, "bader_charge_of_the_gas's_atoms_at_its_end_e": -1.69, "barrier_eV": {"r²SCAN+rVV10": 0.92, "rev-vdW-DF2": 0.9, "optB88-vdW": 0.92, "spread": "0.02 eV (2%)"}, "reaction_energy_eV": {"r²SCAN+rVV10": -3.72, "rev-vdW-DF2": -3.34, "optB88-vdW": -3.16, "spread": "0.56 eV (15%)"}, "vibrations": "calculated", "log10_prefactor_per_second_at_250_C": 13.4, "notes_on_the_results": {"doubts": ["By r²SCAN+rVV10 at 250 °C its H could return within a second, so its rate holds only if that H is carried off.", "Its reaction energy is that of a lower form of the product, to which no way was calculated."]}}, "log10_rate_of_the_fastest_reaction_per_site_per_second": {"r²SCAN+rVV10": [4.4, 5.3, 5.3], "rev-vdW-DF2": [4.6, 5.3, 5.3], "optB88-vdW": [4.4, 5.3, 5.3], "spread": [0.2, 0.0, 0.0]}, "other_reactions": [{"equation": "aniline → C₆H₆N* + H*, by C–H scission", "r²SCAN+rVV10": {"reaction_energy_eV": -3.48}}]}, "SiO₂": {"cell": "1.45 nm², 101 atoms before the gas, 1×1 k-points and 540 eV", "whole_molecule": {"shortest_distances_Å": {"its N to the face's H": 1.73}, "bader_charge_of_the_bound_molecule_e": 0.11, "binding_energy_eV": {"r²SCAN+rVV10": -1.13, "rev-vdW-DF2": -1.03, "optB88-vdW": -1.3, "HSE06-D3(BJ)": -1.16, "ωB97M-V": -1.17, "spread": "0.27 eV (24%)"}, "vibrations": "calculated", "desorption": {"log10_prefactor_per_second_at_250_C": 17.4, "log10_rate_constant_per_second": {"r²SCAN+rVV10": [5.1, 7.5, 9.0], "rev-vdW-DF2": [6.3, 8.5, 9.9], "optB88-vdW": [3.1, 5.8, 7.7], "HSE06-D3(BJ)": [4.7, 7.2, 8.8], "ωB97M-V": [4.7, 7.1, 8.7], "spread": [3.2, 2.7, 2.2]}}}, "fastest_reaction_by_r²SCAN+rVV10_at_250_C": {"equation": "OH* + aniline → NHPh* + H₂O", "doubts": ["Some of these results are doubtful; see the notes after them."], "sort": "condensation of its N–H with the face's O–H group", "lengths_at_its_top_Å": {"N–H, parting": 1.34, "O–H, parting": 1.34, "Si–N, forming": 1.85, "H–O, forming": 1.18}, "barrier_eV": {"r²SCAN+rVV10": 1.66, "rev-vdW-DF2": 1.54, "optB88-vdW": 1.68, "HSE06-D3(BJ)": 1.67, "ωB97M-V": 1.8, "spread": "0.26 eV (16%)"}, "desorption_barrier_of_the_by_product_eV": {"r²SCAN+rVV10": 0.5, "rev-vdW-DF2": 0.38, "optB88-vdW": 0.46, "HSE06-D3(BJ)": 0.39, "ωB97M-V": 0.47, "spread": "0.12 eV (24%)"}, "vibrations": "calculated", "log10_prefactor_per_second_at_250_C": 11.8, "notes_on_the_results": {"doubts": ["An approximate top stands in for its transition state, so its rate is rough.", "Its top is a saddle that a separate search of ours found, and wasn't converged again here."]}}, "log10_rate_of_the_fastest_reaction_per_site_per_second": {"r²SCAN+rVV10": [-6.4, -4.9, -4.1], "rev-vdW-DF2": [-5.8, -4.7, -4.0], "optB88-vdW": [-6.5, -3.6, -3.0], "HSE06-D3(BJ)": [-6.5, -4.7, -4.0], "ωB97M-V": [-8.1, -5.9, -5.0], "spread": [2.3, 2.3, 2.0]}, "other_reactions": [{"equation": "aniline → NHPh* + H*, by N–H scission, opening one of the face's Si–O bonds", "r²SCAN+rVV10": {"reaction_energy_eV": -0.46}, "notes_on_the_results": {"doubts": ["At 250 °C its product mostly falls back."]}}]}}, "inhibitor_layers": {"Mo(110)": {"form": "a layer of C₆H₆N from aniline, held by N–Mo and C–Mo bonds (aniline → C₆H₆N* + ½ H₂)", "molecules_in_the_cell": 4, "molecules_per_nm2": 2.6, "height_Å": 2.8, "bonds_to_the_face": {"N–Mo": {"for_each_molecule": 2.2, "mean_Å": 2.29}, "C–Mo": {"for_each_molecule": 9.5, "mean_Å": 2.43}}, "share_of_the_face_hidden_from_above": 0.93, "widest_opening_from_above_Å": 1.1, "widest_opening_with_one_missing_Å": 4.7, "energy_of_adding_the_first_eV": {"r²SCAN+rVV10": -3.3, "rev-vdW-DF2": -3.06, "optB88-vdW": -2.84, "spread": "0.46 eV (14%)"}, "loss_by_H₂O": {"equation": "C₆H₆N* + H₂O → aniline + OH*", "doubts": ["Some of these results are doubtful; see the notes after them."], "top_eV": {"r²SCAN+rVV10": 0.91, "rev-vdW-DF2": 1.06, "optB88-vdW": 1.07, "spread": "0.16 eV (18%)"}, "note": "In r²SCAN+rVV10 its top is crossed far faster than this, and the rate is set by the escape of what leaves.", "reaction_energy_with_the_by_product_adsorbed_eV": {"r²SCAN+rVV10": 0.42, "rev-vdW-DF2": 0.57, "optB88-vdW": 0.59, "spread": "0.17 eV (40%)"}, "reaction_energy_with_the_by_product_in_the_gas_eV": {"r²SCAN+rVV10": 2.07, "rev-vdW-DF2": 1.86, "optB88-vdW": 1.59, "spread": "0.48 eV (23%)"}, "the_same_with_the_product_settled_to_a_lower_form_which_the_rates_do_not_use_eV": {"r²SCAN+rVV10": 1.45, "rev-vdW-DF2": 1.27, "optB88-vdW": 1.01, "spread": "0.44 eV (30%)"}, "vibrations": "calculated", "notes_on_the_results": {"doubts": ["The layer is crowded, in that its weakest molecule gains 0.5 eV less than a lone one in r²SCAN+rVV10. Any one molecule's loss can relieve that, so a fast loss may only thin the layer."]}}}, "SiO₂": {"form": "a layer of C₆H₆N from aniline, held by N–Si bonds, in place of some of the face's OH (aniline + OH* → C₆H₆N* + H₂O)", "molecules_in_the_cell": 5, "molecules_per_nm2": 3.4, "height_Å": 3.9, "bonds_to_the_face": {"N–Si": {"mean_Å": 1.7}}, "hydrogen_bonds": {"the face's O–H to its N": {"for_each_molecule": 0.2, "mean_Å": 1.78}, "its N–H to the face's O": {"for_each_molecule": 0.2, "mean_Å": 2.17}}, "share_of_the_face_hidden_from_above": 0.81, "widest_opening_from_above_Å": 3.2, "widest_opening_with_one_missing_Å": 4.3, "energy_of_adding_the_first_eV": {"r²SCAN+rVV10": 0.11, "rev-vdW-DF2": 0.12, "optB88-vdW": -0.07, "HSE06-D3(BJ)": -0.05, "ωB97M-V": 0.0, "spread": "0.19 eV (173%)"}, "notes_on_the_results": {"doubts": ["By r²SCAN+rVV10 this form wouldn't be taken up in 100 s at 100 Pa and then stay for a second, between 100 and 300 °C, so the layer may not form.", "At 200 °C, with the inhibitor at 100 Pa and what it gives off at 0.1 Pa, this layer's free energy is about 0.4 eV a cell above that of a layer of 1 molecule, by r²SCAN+rVV10 and a lone molecule's thermal terms. So it would fill only with more of the inhibitor, or less of that gas."]}}}, "precursor_on_a_full_layer": {"Mo(110)": {"cell": "1.54 nm², with 140 atoms in the slab and its layer, 2×2 k-points and a cutoff of 510 eV", "not_searched": ["The products of scission of its In–C₅H₅ bond didn't keep their bonds as DFT relaxed them."], "whole_molecule": {"shortest_distances_Å": {"its C to an inhibitor's H": 2.74}, "height_of_its_In_above_the_undisturbed_layer's_highest_heavy_atom_Å": 5.1, "bader_charge_of_the_bound_molecule_e": 0.02, "binding_energy_eV": {"r²SCAN+rVV10": -0.57, "rev-vdW-DF2": -0.49, "optB88-vdW": -0.63, "spread": "0.14 eV (25%)"}, "vibrations": "estimated", "desorption": {"log10_prefactor_per_second_at_250_C": 16.1, "log10_rate_constant_per_second": {"r²SCAN+rVV10": [10.7, 11.7, 12.4], "rev-vdW-DF2": [11.6, 12.5, 13.0], "optB88-vdW": [9.9, 11.1, 11.9], "spread": [1.7, 1.4, 1.1]}}}, "fastest_reaction_by_r²SCAN+rVV10_at_250_C": {"equation": "[C₆H₅N]H* + InCp → [C₆H₅N]In* + CpH, where the inhibitor's group is in square brackets", "doubts": ["Some of these results are doubtful; see the notes after them."], "sort": "an attack at the inhibitor's own N–H", "lengths_at_its_top_Å": {"N–H, parting": 1.46, "H–C, forming": 1.34, "In–N, forming": 2.43}, "barrier_eV": {"r²SCAN+rVV10": 1.73, "rev-vdW-DF2": 1.71, "optB88-vdW": 1.71, "spread": "0.02 eV (1%)"}, "top_eV": {"r²SCAN+rVV10": 1.17, "rev-vdW-DF2": 1.21, "optB88-vdW": 1.08, "spread": "0.13 eV (11%)"}, "reaction_energy_with_the_by_product_in_the_gas_eV": {"r²SCAN+rVV10": 0.92, "rev-vdW-DF2": 0.87, "optB88-vdW": 0.84, "spread": "0.08 eV (9%)"}, "desorption_barrier_of_the_by_product_eV": {"r²SCAN+rVV10": 0.52, "rev-vdW-DF2": 0.45, "optB88-vdW": 0.58, "spread": "0.13 eV (25%)"}, "vibrations": "estimated", "log10_prefactor_per_second_at_250_C": 13.3, "notes_on_the_results": {"doubts": ["Its saddle wasn't followed down to the reactants and the products."]}}, "log10_rate_of_the_fastest_reaction_per_site_per_second": {"r²SCAN+rVV10": [-11.5, -9.1, -7.4], "rev-vdW-DF2": [-12.0, -9.5, -7.8], "optB88-vdW": [-10.5, -8.3, -6.8], "spread": [1.5, 1.2, 1.0]}, "other_reactions": [{"equation": "InCp → C₅H₄In* + H*, by C–H scission", "doubts": ["Some of these results are doubtful; see the notes after them."], "r²SCAN+rVV10": {"top_eV": 1.64, "reaction_energy_eV": -0.06}, "notes_on_the_results": {"doubts": ["Its saddle wasn't followed down to the reactants and the products.", "The search moved inhibitors by up to 4.6 Å across the face, and the energies include that. No barrier to those moves was calculated, so the layer may block more than this shows."]}}]}, "SiO₂": "It wasn't calculated, since this layer isn't shown to stay at any of these temperatures, by any of the methods."}, "precursor_on_a_layer_with_one_molecule_missing": {"Mo(110)": {"cell": "1.54 nm², with 127 atoms in the slab and its layer, 2×2 k-points and a cutoff of 510 eV", "not_searched": ["No further reaction was searched, since in the learned potential the precursor reacts freely with the face itself."], "whole_molecule": {"shortest_distances_Å": {"its In to the face's Mo": 2.73}, "height_of_its_In_above_the_undisturbed_layer's_highest_heavy_atom_Å": 0.0, "bader_charge_of_the_bound_molecule_e": -0.79, "binding_energy_eV": {"r²SCAN+rVV10": -1.9, "rev-vdW-DF2": -1.68, "optB88-vdW": -1.65, "spread": "0.25 eV (13%)"}, "vibrations": "estimated", "desorption": {"log10_prefactor_per_second_at_250_C": 17.0, "log10_rate_constant_per_second": {"r²SCAN+rVV10": [-5.0, -0.8, 2.1], "rev-vdW-DF2": [-2.4, 1.3, 3.8], "optB88-vdW": [-2.0, 1.6, 4.1], "spread": [3.0, 2.4, 2.0]}}}, "fastest_reaction_by_r²SCAN+rVV10_at_250_C": {"equation": "InCp → In* + C₅H₅*", "doubts": ["Some of these results are doubtful; see the notes after them."], "sort": "scission of its In–C₅H₅ bond", "lengths_at_its_top_Å": {"In–C, parting": 2.82}, "barrier_eV": {"r²SCAN+rVV10": 0.32, "rev-vdW-DF2": 0.47, "optB88-vdW": 0.56, "spread": "0.24 eV (75%)"}, "top_eV": {"r²SCAN+rVV10": -1.58, "rev-vdW-DF2": -1.21, "optB88-vdW": -1.09, "spread": "0.49 eV (31%)"}, "reaction_energy_eV": {"r²SCAN+rVV10": -2.17, "rev-vdW-DF2": -1.77, "optB88-vdW": -1.52, "spread": "0.65 eV (30%)"}, "vibrations": "estimated", "log10_prefactor_per_second_at_250_C": 12.3, "notes_on_the_results": {"doubts": ["By r²SCAN+rVV10 at 250 °C its product mostly falls back, so its rate rests on the assumed further step, and would be higher if that is quicker, as when its parts move apart on the metal or one of them desorbs."]}}, "log10_rate_of_the_fastest_reaction_per_site_per_second": {"r²SCAN+rVV10": [1.5, 0.9, 0.5], "rev-vdW-DF2": [-0.7, -0.9, -1.1], "optB88-vdW": [-3.2, -2.9, -2.9], "spread": [4.7, 3.8, 3.4]}}, "SiO₂": "It wasn't calculated, since this layer isn't shown to stay at any of these temperatures, by any of the methods."}, "comparison": {"about": "These are calculated steps on ideal slabs, and no forecast of whether or where a film grows, even where the methods agree. A rule that we built on such steps called 22 of 50 published cases of selective deposition rightly (44%), where always saying “no selectivity” gets 25. What follows comes from the same states as the rates above. The precursor's uptake is how often an empty site gains it for at least a second. Where the bound molecule stays that long, every collision is assumed to count, less any that a calculated saddle before that state turns back. Otherwise it's the collisions times the chance of its likeliest reaction that leaves its central atom there. It has a range where a product can fall back or carry that atom off, or where the whole molecule, if it ignored its neighbours, would fill most sites but leaves within a second, as the further step that uses that state up takes a second or no time. Where r²SCAN+rVV10 has a by-product leave within that second, its calculated exit is the further step, and gives no range. By our own criterion the inhibitor stays where a lone molecule takes the layer's form within 100 s at 100 Pa, and then can't return to the gas within a second. A form that loses an H to a metal, or an acidic one to a bare metallic nitride's N or a metal's adsorbed O (whose hop to the metal is assumed), stays instead unless it's over 0.2 eV uphill in free energy, with that H adsorbed or gone as H₂ at 0.1 Pa, and always where we lack the H's energy. The layer is then taken to be complete, unless heat removes one of its molecules, or takes one over the top of a scission on a metal (other than a β hydrogen's), within a second, which may only thin it, and the precursor then has no rate. Nor has it where a form that wouldn't last crosses such a top, or loses one of two fragments other than H, sooner than it returns to the gas. Otherwise, where no form stays the surface is taken to be clean, though a few molecules may still break there, and where only another form does, whose layer wasn't calculated, the precursor has no rate. A layer is full by our own cut-off on what a further molecule gains, and a missing molecule's site is as it was before the inhibitor came. Further bonds, cross-links and reactions of a molecule's leftover ligands are left out, and only a few sorts of loss were searched. A form that has given off a by-product is assumed not to return, though on a hydroxylated oxide it might, by taking a neighbouring OH's proton.", "the_inhibitor's_fate": {"Mo(110)": {"note": "These leave out its decomposition, which has no calculated rate.", "r²SCAN+rVV10": ["stays unless it decomposes", "stays unless it decomposes", "stays unless it decomposes"], "rev-vdW-DF2": ["stays unless it decomposes", "stays unless it decomposes", "stays unless it decomposes"], "optB88-vdW": ["stays unless it decomposes", "stays unless it decomposes", "stays unless it decomposes"]}, "SiO₂": {"r²SCAN+rVV10": ["reacts too slowly to stay", "reacts too slowly to stay", "reacts too slowly to stay"], "rev-vdW-DF2": ["reacts too slowly to stay", "reacts too slowly to stay", "reacts too slowly to stay"], "optB88-vdW": ["reacts too slowly to stay", "reacts too slowly to stay", "reacts too slowly to stay"], "HSE06-D3(BJ)": ["reacts too slowly to stay", "reacts too slowly to stay", "reacts too slowly to stay"], "ωB97M-V": ["reacts too slowly to stay", "reacts too slowly to stay", "reacts too slowly to stay"]}}, "log10_of_the_precursor's_uptake_on_Mo(110)_over_that_on_SiO₂": {"without the inhibitor": {"r²SCAN+rVV10": [2.7, 2.8, 2.8], "rev-vdW-DF2": [3.1, 3.1, 3.1], "optB88-vdW": [0.6, 1.0, 1.3], "spread": [2.5, 2.1, 1.8]}}, "at_250_C": {"the inhibitor": "By r²SCAN+rVV10, on Mo(110) the inhibitor stays unless it decomposes, and on SiO₂ it reacts too slowly to stay. On Mo(110) no rate is given for the layer's loss by heat. On SiO₂ the inhibitor would react in about 10^4.9 s, so a longer dose or a slightly lower barrier would leave some of it. On SiO₂ the inhibitor's own barrier is rough, as its top is no saddle.", "without the inhibitor": "By r²SCAN+rVV10, on Mo(110) the precursor binds by 2.7 eV and stays, and is assumed to be taken up at every collision, which is an upper limit, as any barrier on its way in is left out. On Mo(110) its bound state already has a bond far longer than in the gas, and so is partly reacted. On SiO₂ the precursor is taken up by reacting (O–H* + InCp → O–In* + CpH), at about 10^1 s⁻¹. Its calculated uptake is at least tenfold faster on Mo(110) by all 3 methods. It's over 1 s⁻¹ on both by all 3 methods."}}, "run_times": {"about": "Measured hours of all the calculations that this pair draws on, most of which other records share. A card is a GPU.", "programs": ["dft", "dft", "PET-MAD-S 1.6.0", "simple-dftd3 1.7"], "r²SCAN+rVV10": {"core_hours": 1182.54}, "rev-vdW-DF2": {"core_hours": 107.14}, "optB88-vdW": {"core_hours": 108.93}, "HSE06-D3(BJ)": {"core_hours": 8.39, "card_hours": 0.09}, "ωB97M-V": {"core_hours": 21.7, "card_hours": 0.16}, "searches, and other runs": {"core_hours": 347.21, "card_hours": 0.21}}}